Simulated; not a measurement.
{"formula": "LaRhF6", "space_group": "R-3", "property": "elastic stiffness", "method": {"name": "r²SCAN, from the stresses under strains of about 1% with the atoms relaxed, at 0 K", "program": "dft", "known_error": "In our tests of r²SCAN on semiconductors and insulators without moments, the bulk modulus was typically 6% from the measured one (167 crystals), and the shear modulus 4%, mostly too high (57)."}, "notes": ["The constants are the independent ones, in Voigt's notation, with x along a and y in the plane of a and b.", "The first three moduli are a polycrystal's, as Hill's means of Reuss's and Voigt's bounds, and they give the sound speeds and the Debye temperature. The hydrostatic bulk modulus is a single crystal's, in the limit of zero pressure. The minimum conductivity is Cahill's estimate of what vibrations alone would carry in the same solid fully disordered, at high temperature, and isn't the crystal's.", "An elastically stable crystal can still have unstable vibrations.", "The remaining notes are on the crystal's structure and ground state.", "In our tests on compounds of Rh, Ir, Pd, Pt or Au with oxygen or a halogen, the gap in r²SCAN was typically 30 to 50% narrower than HSE06's, which may itself be too wide."], "caution": "Some of these results are doubtful; see the notes after them.", "structure": {"cell": {"a": 5.312, "c": 15.216}, "sites": [["La", "3a", 0, 0, 0], ["Rh", "3b", 0, 0, 0.5], ["F", "18f", 0.0406, 0.3617, 0.2439]], "relaxed_in": "r²SCAN", "starting_structure": "a calculated one, made by putting other elements into a structure from the Materials Project or the Crystallography Open Database and relaxing it with the learned potential PET-OMat"}, "values": {"bulk_modulus_GPa": 17.7, "shear_modulus_GPa": 11.0, "young_modulus_GPa": 27.3, "poisson_ratio": 0.24, "elastically_stable": true, "elastic_constants_GPa": {"C11": 27.0, "C12": 4.6, "C13": 16.2, "C33": 49.3, "C44": 24.6, "C14": -8.4, "C15": -10.8}, "density_g_per_cm3": 4.77, "hydrostatic_bulk_modulus_GPa": 15.8, "bulk_modulus_bounds_GPa": [15.8, 19.7], "shear_modulus_bounds_GPa": [5.4, 16.5], "universal_anisotropy_index": 11, "bulk_over_shear_modulus": 1.62, "young_moduli_along_x_y_z_GPa": [10.7, 10.7, 32.7], "linear_compressibilities_along_x_y_z_per_TPa": [32.0, 32.0, -0.77], "longitudinal_sound_speed_km_per_s": 2.61, "transverse_sound_speed_km_per_s": 1.52, "mean_sound_speed_km_per_s": 1.68, "debye_temperature_K": 201, "minimum_lattice_thermal_conductivity_W_per_m_K": 0.5}, "ground_state": {"method": "r²SCAN", "program": "dft", "energy_above_hull_meV_per_atom": 91, "magnetic_order": "none"}, "notes_on_the_results": {"notes": ["The crystal is so anisotropic that its polycrystal's shear modulus, and what follows from that, is only a rough guide."]}, "run_times": {"this_property": ["r²SCAN relaxation in a fixed cell for the elastic constants, 3 runs (8 atoms, 196 k-points): from 19 s (3 steps) to 21 s (4 steps) on 4 vCPUs (AMD EPYC), summing to 61 s.", "r²SCAN relaxation in a fixed cell for the elastic constants, 2 runs (8 atoms, 196 k-points): 3 s (2 steps) and 10 s (4 steps) on 16 vCPUs (AMD EPYC).", "Together these used 7.5 vCPU-minutes."]}}